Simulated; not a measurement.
{"material": "monolayer SnSe₂ on Cu₃Au(111)", "family": "contacts to monolayer semiconductors", "design": {"channel": "SnSe2", "contact": "Cu3Au", "face": null}, "system": "monolayer SnSe₂ on Cu₃Au(111)", "channel": "SnSe₂", "contact": "Cu₃Au", "contact_structure": "L1₂", "contact_face": "(111)", "method": "One unstrained sheet on a slab of the contact, relaxed in r²SCAN+rVV10 by our DFT code, with 0.1 eV of Gaussian smearing, from a structure that the learned potential PET-MAD had chosen and relaxed. The free sheet's HSE06 band edges, with spin–orbit shifts from r²SCAN in VASP, are placed by the electrostatic potential at the sheet's innermost atoms. The values are the cells' weighted mean.", "check_against_measurements": {"summary": "Against published spectra of 18 monolayers on clean conductors (such as those of Bruix et al.), hole barriers were 0.20 eV off (root mean square, and 0.64 at worst), and the change from one channel to another 0.13 eV off, while three monolayer transistors' electron barriers (Xing et al. and Liu et al.) were 0.16 to 0.63 eV under the calculated ones. The change from one contact to another is much less sure: in those spectra it was 0.23 eV off, no better than predicting no change (0.20), and in devices, mostly of thicker flakes that were calculated as one sheet, it was 0.34 eV off against 0.42, a gain that rests on one laboratory's series, with only 5 of 14 large calculated changes measured at half their size or more. One more measured contact gave no result, as its relaxation didn't settle. A later comparison, with one spectrum each of MoSSe, WSSe, PtTe₂, phosphorene, arsenene and PbI₂ (such as that of Sakano et al.), was worse: their hole barriers were 0.38 eV off (0.73 for phosphorene), and a change of channel 0.41 eV, against 0.73 for predicting none. Beyond those, only the dichalcogenides of Mo and W, PtSe₂, InSe and GaSe were compared. The other properties, the metallic compounds and most of the other contacts weren't.", "properties": {"electron barrier": {"bar": "missed, with an error of 0.23 eV in a change of contact in spectra, against 0.20 for predicting no change, though it met the bar in devices and, over all the spectra, for a change of channel", "least_change_taken_as_resolved": "0.45 eV"}, "hole barrier": {"bar": "missed, with an error of 0.23 eV in a change of contact in spectra, against 0.20 for predicting no change, though it met the bar in devices and, over all the spectra, for a change of channel", "least_change_taken_as_resolved": "0.45 eV"}}, "failed": {"a barrier's change between two contacts, against spectra": "an error in a change of 0.23 eV, against a bar of 0.40 and 0.20 for predicting no change, though it beat that against devices"}}, "limits": "This is an ideal, clean and static contact to an undoped sheet, unlike a metal that is evaporated straight onto one. The free sheet's edges are moved rigidly, which leaves out the contact's screening of the gap and the mixing of their states. Barriers read from transistors can be far lower. Only pure Fe, Co and Ni have spin, and no charge density wave is looked for, though a contact's free top layer can relax into one. The sheet can shift one thin slab's work function by up to about 0.3 eV.", "caution": "Some of these results are doubtful; see the notes after them.", "definitions": "The electron barrier is the sheet's conduction edge less the Fermi level, and the hole barrier the Fermi level less its valence edge. The spacing is between the two facing planes of atoms. The work of separation parts the two without letting either relax.", "free_sheet": {"structure": "1T", "lattice_A": [3.816, 3.816], "ionisation_energy_eV": 6.482, "electron_affinity_eV": 5.047}, "values": {"electron_barrier_eV": -0.007, "hole_barrier_eV": 1.442, "work_function_of_slab_underside_eV": 5.176, "vacuum_level_change_on_adding_sheet_eV": -0.195, "rigid_work_of_separation_J_per_m2": 1.342, "spacing_between_outer_planes_A": 2.213}, "cells": [{"contact_thickness": "5 planes", "contact_strains": [-0.0396, -0.0396], "area_A2": 88.29, "weight": 0.5, "values": {"electron_barrier_eV": -0.011, "hole_barrier_eV": 1.446, "work_function_of_slab_underside_eV": 5.177, "vacuum_level_change_on_adding_sheet_eV": -0.197, "rigid_work_of_separation_J_per_m2": 1.281, "spacing_between_outer_planes_A": 2.221}, "largest_force_eV_per_A": 0.016, "structure_from_learned_potential": {"cell_A": [[-1.908, 9.915, 0.0], [-7.632, -6.61, 0.0], [0.0, 0.0, 28.68]], "symbols": ["Sn", "Se", "Se", "Sn", "Se", "Se", "Sn", "Se", "Se", "Sn", "Se", "Se", "Sn", "Se", "Se", "Sn", "Se", "Se", "Sn", "Se", "Se", "Au", "Au", "Au", "Au", "Cu", "Cu", "Cu", "Cu", "Cu", "Cu", "Cu", "Cu", "Cu", "Cu", "Cu", "Cu", "Au", "Au", "Au", "Au", "Cu", "Cu", "Cu", "Cu", "Cu", "Cu", "Cu", "Cu", "Cu", "Cu", "Cu", "Cu", "Au", "Au", "Au", "Au", "Cu", "Cu", "Cu", "Cu", "Cu", "Cu", "Cu", "Cu", "Cu", "Cu", "Cu", "Cu", "Au", "Au", "Au", "Au", "Cu", "Cu", "Cu", "Cu", "Cu", "Cu", "Cu", "Cu", "Cu", "Cu", "Cu", "Cu", "Au", "Au", "Au", "Au", "Cu", "Cu", "Cu", "Cu", "Cu", "Cu", "Cu", "Cu", "Cu", "Cu", "Cu", "Cu"], "positions_A": [[-6.68, -2.763, 20.205], [-6.634, -0.526, 21.68], [-4.852, -1.672, 18.201], [-8.586, 0.541, 20.203], [-8.617, 2.793, 21.614], [-6.846, 1.43, 18.158], [-4.776, 0.552, 19.979], [-4.799, 2.702, 21.612], [-2.838, 1.72, 18.207], [-6.681, 3.851, 19.95], [-6.624, 6.056, 21.617], [-4.5, 4.92, 18.156], [-0.947, 0.54, 19.982], [-0.954, 2.693, 21.68], [0.84, 1.897, 18.159], [-2.863, 3.846, 20.201], [-2.916, 6.078, 21.675], [-0.957, 4.951, 18.582], [-4.78, 7.144, 19.976], [-4.774, 9.356, 21.518], [-2.819, 8.198, 18.203], [-0.956, 4.957, 16.008], [-4.77, 1.658, 16.011], [0.004, -0.003, 16.011], [-3.822, -3.307, 16.01], [-9.099, 0.821, 16.107], [-5.28, 4.119, 16.01], [-8.103, -4.128, 16.095], [-4.312, -0.821, 16.002], [-6.688, 0.006, 16.095], [-2.846, 3.279, 16.106], [-5.702, -4.977, 16.014], [-1.907, -1.67, 16.003], [-7.152, 2.51, 16.01], [-3.344, 5.774, 16.096], [-6.191, -2.449, 16.104], [-2.373, 0.837, 16.004], [-7.632, 1.102, 13.815], [-3.816, 4.407, 13.815], [-6.678, -3.856, 13.815], [-2.862, -0.551, 13.815], [-8.109, 3.58, 13.827], [-4.293, 6.885, 13.827], [-7.155, -1.377, 13.827], [-3.339, 1.928, 13.827], [-5.724, 2.754, 13.827], [-1.908, 6.059, 13.827], [-4.77, -2.203, 13.827], [-0.954, 1.102, 13.827], [-6.201, 5.233, 13.827], [-2.385, 8.538, 13.827], [-5.247, 0.275, 13.827], [-1.431, 3.58, 13.827], [-6.678, 3.856, 11.602], [-2.862, 7.161, 11.602], [-5.724, -1.102, 11.602], [-1.908, 2.203, 11.602], [-5.247, -3.58, 11.599], [-1.431, -0.275, 11.599], [-6.201, 1.377, 11.599], [-2.385, 4.682, 11.599], [-4.77, 5.508, 11.599], [-8.586, 2.203, 11.599], [-3.816, 0.551, 11.599], [-7.632, -2.754, 11.599], [-3.339, -1.928, 11.599], [-7.155, -5.233, 11.599], [-4.293, 3.03, 11.599], [-8.109, -0.275, 11.599], [-3.816, -3.305, 9.403], [0.0, 0.0, 9.403], [-4.77, 1.652, 9.403], [-0.954, 4.957, 9.403], [-4.293, -0.826, 9.348], [-8.109, -4.131, 9.348], [-5.247, 4.131, 9.348], [-9.063, 0.826, 9.348], [-1.908, -1.652, 9.348], [-5.724, -4.957, 9.348], [-2.862, 3.305, 9.348], [-6.678, 0.0, 9.348], [-2.385, 0.826, 9.348], [-6.201, -2.479, 9.348], [-3.339, 5.784, 9.348], [-7.155, 2.479, 9.348], [-2.862, -0.551, 7.0], [-6.678, -3.856, 7.0], [-3.816, 4.407, 7.0], [-7.632, 1.102, 7.0], [-3.339, 1.928, 7.181], [-7.155, -1.377, 7.181], [-4.293, 6.885, 7.181], [-8.109, 3.58, 7.181], [-0.954, 1.102, 7.181], [-4.77, -2.203, 7.181], [-1.908, 6.059, 7.181], [-5.724, 2.754, 7.181], [-1.431, 3.58, 7.181], [-5.247, 0.275, 7.181], [-2.385, 8.538, 7.181], [-6.201, 5.233, 7.181]]}, "structure_after_dft": {"cell_A": [[-1.908, 9.915, 0.0], [-7.632, -6.61, 0.0], [0.0, 0.0, 28.68]], "symbols": ["Sn", "Se", "Se", "Sn", "Se", "Se", "Sn", "Se", "Se", "Sn", "Se", "Se", "Sn", "Se", "Se", "Sn", "Se", "Se", "Sn", "Se", "Se", "Au", "Au", "Au", "Au", "Cu", "Cu", "Cu", "Cu", "Cu", "Cu", "Cu", "Cu", "Cu", "Cu", "Cu", "Cu", "Au", "Au", "Au", "Au", "Cu", "Cu", "Cu", "Cu", "Cu", "Cu", "Cu", "Cu", "Cu", "Cu", "Cu", "Cu", "Au", "Au", "Au", "Au", "Cu", "Cu", "Cu", "Cu", "Cu", "Cu", "Cu", "Cu", "Cu", "Cu", "Cu", "Cu", "Au", "Au", "Au", "Au", "Cu", "Cu", "Cu", "Cu", "Cu", "Cu", "Cu", "Cu", "Cu", "Cu", "Cu", "Cu", "Au", "Au", "Au", "Au", "Cu", "Cu", "Cu", "Cu", "Cu", "Cu", "Cu", "Cu", "Cu", "Cu", "Cu", "Cu"], "positions_A": [[-6.671, -2.77, 20.128], [-6.632, -0.534, 21.616], [-4.838, -1.662, 18.21], [-8.58, 0.559, 20.127], [-8.606, 2.811, 21.572], [-6.79, 1.527, 18.191], [-4.777, 0.557, 19.937], [-4.813, 2.704, 21.572], [-2.834, 1.711, 18.211], [-6.678, 3.852, 19.935], [-6.616, 6.042, 21.572], [-4.609, 4.919, 18.191], [-0.943, 0.548, 19.937], [-0.96, 2.7, 21.616], [0.904, 1.806, 18.191], [-2.876, 3.852, 20.128], [-2.903, 6.086, 21.616], [-0.954, 4.954, 18.53], [-4.776, 7.147, 19.937], [-4.771, 9.36, 21.472], [-2.823, 8.204, 18.21], [-0.954, 4.957, 15.979], [-4.768, 1.65, 16.007], [-0.003, -0.002, 16.007], [-3.816, -3.302, 16.007], [-9.079, 0.822, 16.061], [-5.277, 4.122, 15.996], [-8.108, -4.134, 16.085], [-4.311, -0.825, 15.998], [-6.677, 0.002, 16.085], [-2.852, 3.292, 16.061], [-5.702, -4.979, 15.996], [-1.901, -1.669, 15.998], [-7.148, 2.508, 15.996], [-3.342, 5.783, 16.086], [-6.196, -2.464, 16.061], [-2.375, 0.84, 15.998], [-7.632, 1.102, 13.822], [-3.816, 4.407, 13.822], [-6.678, -3.856, 13.822], [-2.862, -0.551, 13.822], [-8.109, 3.58, 13.813], [-4.293, 6.885, 13.813], [-7.155, -1.377, 13.813], [-3.339, 1.928, 13.813], [-5.724, 2.754, 13.813], [-1.908, 6.059, 13.813], [-4.77, -2.203, 13.813], [-0.954, 1.102, 13.813], [-6.201, 5.233, 13.813], [-2.385, 8.538, 13.813], [-5.247, 0.275, 13.813], [-1.431, 3.58, 13.813], [-6.678, 3.856, 11.596], [-2.862, 7.161, 11.596], [-5.724, -1.102, 11.596], [-1.908, 2.203, 11.596], [-5.247, -3.58, 11.607], [-1.431, -0.275, 11.607], [-6.201, 1.377, 11.607], [-2.385, 4.682, 11.607], [-4.77, 5.508, 11.607], [-8.586, 2.203, 11.607], [-3.816, 0.551, 11.607], [-7.632, -2.754, 11.607], [-3.339, -1.928, 11.607], [-7.155, -5.233, 11.607], [-4.293, 3.03, 11.607], [-8.109, -0.275, 11.607], [-3.816, -3.305, 9.424], [0.0, 0.0, 9.424], [-4.77, 1.652, 9.424], [-0.954, 4.957, 9.424], [-4.293, -0.826, 9.37], [-8.109, -4.131, 9.37], [-5.247, 4.131, 9.37], [-9.063, 0.826, 9.37], [-1.908, -1.652, 9.37], [-5.724, -4.957, 9.37], [-2.862, 3.305, 9.37], [-6.678, 0.0, 9.37], [-2.385, 0.826, 9.37], [-6.201, -2.479, 9.37], [-3.339, 5.784, 9.37], [-7.155, 2.479, 9.37], [-2.862, -0.551, 7.086], [-6.678, -3.856, 7.086], [-3.816, 4.407, 7.086], [-7.632, 1.102, 7.086], [-3.339, 1.928, 7.197], [-7.155, -1.377, 7.197], [-4.293, 6.885, 7.197], [-8.109, 3.58, 7.197], [-0.954, 1.102, 7.197], [-4.77, -2.203, 7.197], [-1.908, 6.059, 7.197], [-5.724, 2.754, 7.197], [-1.431, 3.58, 7.197], [-5.247, 0.275, 7.197], [-2.385, 8.538, 7.197], [-6.201, 5.233, 7.197]]}}, {"contact_thickness": "6 planes", "contact_strains": [-0.0396, -0.0396], "area_A2": 88.29, "weight": 0.5, "values": {"electron_barrier_eV": -0.004, "hole_barrier_eV": 1.439, "work_function_of_slab_underside_eV": 5.175, "vacuum_level_change_on_adding_sheet_eV": -0.194, "rigid_work_of_separation_J_per_m2": 1.404, "spacing_between_outer_planes_A": 2.204}, "largest_force_eV_per_A": 0.024, "structure_from_learned_potential": {"cell_A": [[-1.908, 9.915, 0.0], [-7.632, -6.61, 0.0], [0.0, 0.0, 30.908]], "symbols": ["Sn", "Se", "Se", "Sn", "Se", "Se", "Sn", "Se", "Se", "Sn", "Se", "Se", "Sn", "Se", "Se", "Sn", "Se", "Se", "Sn", "Se", "Se", "Au", "Au", "Au", "Au", "Cu", "Cu", "Cu", "Cu", "Cu", "Cu", "Cu", "Cu", "Cu", "Cu", "Cu", "Cu", "Au", "Au", "Au", "Au", "Cu", "Cu", "Cu", "Cu", "Cu", "Cu", "Cu", "Cu", "Cu", "Cu", "Cu", "Cu", "Au", "Au", "Au", "Au", "Cu", "Cu", "Cu", "Cu", "Cu", "Cu", "Cu", "Cu", "Cu", "Cu", "Cu", "Cu", "Au", "Au", "Au", "Au", "Cu", "Cu", "Cu", "Cu", "Cu", "Cu", "Cu", "Cu", "Cu", "Cu", "Cu", "Cu", "Au", "Au", "Au", "Au", "Cu", "Cu", "Cu", "Cu", "Cu", "Cu", "Cu", "Cu", "Cu", "Cu", "Cu", "Cu", "Au", "Au", "Au", "Au", "Cu", "Cu", "Cu", "Cu", "Cu", "Cu", "Cu", "Cu", "Cu", "Cu", "Cu", "Cu"], "positions_A": [[-8.58, 0.542, 22.432], [-8.611, 2.793, 23.844], [-6.838, 1.43, 20.386], [-10.48, 3.842, 22.208], [-10.488, 5.996, 23.905], [-8.694, 5.202, 20.386], [-6.676, 3.851, 22.181], [-6.621, 6.055, 23.849], [-4.496, 4.918, 20.382], [-8.581, 7.15, 22.431], [-8.536, 9.387, 23.908], [-6.754, 8.244, 20.431], [-2.856, 3.846, 22.426], [-2.908, 6.076, 23.904], [-0.952, 4.953, 20.81], [-4.774, 7.143, 22.208], [-4.767, 9.358, 23.747], [-2.812, 8.196, 20.43], [-6.678, 10.468, 22.21], [-6.7, 12.619, 23.84], [-4.741, 11.631, 20.434], [-0.954, 4.956, 18.239], [-4.769, 1.658, 18.244], [0.005, -0.003, 18.243], [-3.82, -3.308, 18.244], [-9.097, 0.821, 18.333], [-5.278, 4.119, 18.237], [-8.101, -4.127, 18.326], [-4.31, -0.82, 18.229], [-6.687, 0.006, 18.321], [-2.844, 3.28, 18.332], [-5.7, -4.977, 18.238], [-1.906, -1.669, 18.23], [-7.151, 2.508, 18.239], [-3.341, 5.774, 18.322], [-6.188, -2.448, 18.332], [-2.372, 0.836, 18.23], [-7.632, 1.102, 16.038], [-3.816, 4.407, 16.038], [-6.678, -3.856, 16.038], [-2.862, -0.551, 16.038], [-8.109, 3.58, 16.059], [-4.293, 6.885, 16.059], [-7.155, -1.377, 16.059], [-3.339, 1.928, 16.059], [-5.724, 2.754, 16.059], [-1.908, 6.059, 16.059], [-4.77, -2.203, 16.059], [-0.954, 1.102, 16.059], [-6.201, 5.233, 16.059], [-2.385, 8.538, 16.059], [-5.247, 0.275, 16.059], [-1.431, 3.58, 16.059], [-6.678, 3.856, 13.838], [-2.862, 7.161, 13.838], [-5.724, -1.102, 13.838], [-1.908, 2.203, 13.838], [-5.247, -3.58, 13.823], [-1.431, -0.275, 13.823], [-6.201, 1.377, 13.823], [-2.385, 4.682, 13.823], [-4.77, 5.508, 13.823], [-8.586, 2.203, 13.823], [-3.816, 0.551, 13.823], [-7.632, -2.754, 13.823], [-3.339, -1.928, 13.823], [-7.155, -5.233, 13.823], [-4.293, 3.03, 13.823], [-8.109, -0.275, 13.823], [-3.816, -3.305, 11.594], [0.0, 0.0, 11.594], [-4.77, 1.652, 11.594], [-0.954, 4.957, 11.594], [-4.293, -0.826, 11.607], [-8.109, -4.131, 11.607], [-5.247, 4.131, 11.607], [-9.063, 0.826, 11.607], [-1.908, -1.652, 11.607], [-5.724, -4.957, 11.607], [-2.862, 3.305, 11.607], [-6.678, 0.0, 11.607], [-2.385, 0.826, 11.607], [-6.201, -2.479, 11.607], [-3.339, 5.784, 11.607], [-7.155, 2.479, 11.607], [-2.862, -0.551, 9.41], [-6.678, -3.856, 9.41], [-3.816, 4.407, 9.41], [-7.632, 1.102, 9.41], [-3.339, 1.928, 9.346], [-7.155, -1.377, 9.346], [-4.293, 6.885, 9.346], [-8.109, 3.58, 9.346], [-0.954, 1.102, 9.346], [-4.77, -2.203, 9.346], [-1.908, 6.059, 9.346], [-5.724, 2.754, 9.346], [-1.431, 3.58, 9.346], [-5.247, 0.275, 9.346], [-2.385, 8.538, 9.346], [-6.201, 5.233, 9.346], [-1.908, 2.203, 7.0], [-5.724, -1.102, 7.0], [-2.862, 7.161, 7.0], [-6.678, 3.856, 7.0], [-2.385, 4.682, 7.183], [-6.201, 1.377, 7.183], [-1.431, -0.275, 7.183], [-5.247, -3.58, 7.183], [-7.632, -2.754, 7.183], [-3.816, 0.551, 7.183], [-8.586, 2.203, 7.183], [-4.77, 5.508, 7.183], [-8.109, -0.275, 7.183], [-4.293, 3.03, 7.183], [-7.155, -5.233, 7.183], [-3.339, -1.928, 7.183]]}, "structure_after_dft": {"cell_A": [[-1.908, 9.915, 0.0], [-7.632, -6.61, 0.0], [0.0, 0.0, 30.908]], "symbols": ["Sn", "Se", "Se", "Sn", "Se", "Se", "Sn", "Se", "Se", "Sn", "Se", "Se", "Sn", "Se", "Se", "Sn", "Se", "Se", "Sn", "Se", "Se", "Au", "Au", "Au", "Au", "Cu", "Cu", "Cu", "Cu", "Cu", "Cu", "Cu", "Cu", "Cu", "Cu", "Cu", "Cu", "Au", "Au", "Au", "Au", "Cu", "Cu", "Cu", "Cu", "Cu", "Cu", "Cu", "Cu", "Cu", "Cu", "Cu", "Cu", "Au", "Au", "Au", "Au", "Cu", "Cu", "Cu", "Cu", "Cu", "Cu", "Cu", "Cu", "Cu", "Cu", "Cu", "Cu", "Au", "Au", "Au", "Au", "Cu", "Cu", "Cu", "Cu", "Cu", "Cu", "Cu", "Cu", "Cu", "Cu", "Cu", "Cu", "Au", "Au", "Au", "Au", "Cu", "Cu", "Cu", "Cu", "Cu", "Cu", "Cu", "Cu", "Cu", "Cu", "Cu", "Cu", "Au", "Au", "Au", "Au", "Cu", "Cu", "Cu", "Cu", "Cu", "Cu", "Cu", "Cu", "Cu", "Cu", "Cu", "Cu"], "positions_A": [[-8.574, 0.563, 22.349], [-8.595, 2.812, 23.799], [-6.778, 1.531, 20.41], [-10.485, 3.852, 22.173], [-10.496, 6.012, 23.84], [-8.634, 5.103, 20.41], [-6.674, 3.852, 22.162], [-6.614, 6.036, 23.799], [-4.612, 4.923, 20.41], [-8.572, 7.142, 22.349], [-8.542, 9.377, 23.84], [-6.739, 8.246, 20.426], [-2.875, 3.85, 22.349], [-2.893, 6.082, 23.84], [-0.949, 4.954, 20.741], [-4.769, 7.152, 22.174], [-4.766, 9.36, 23.719], [-2.815, 8.208, 20.425], [-6.677, 10.467, 22.173], [-6.72, 12.623, 23.798], [-4.745, 11.627, 20.427], [-0.954, 4.957, 18.204], [-4.766, 1.649, 18.246], [-0.004, -0.002, 18.245], [-3.815, -3.3, 18.245], [-9.076, 0.822, 18.304], [-5.277, 4.121, 18.223], [-8.105, -4.132, 18.327], [-4.312, -0.825, 18.222], [-6.679, 0.003, 18.325], [-2.852, 3.296, 18.304], [-5.7, -4.979, 18.222], [-1.899, -1.67, 18.222], [-7.148, 2.509, 18.223], [-3.341, 5.781, 18.326], [-6.198, -2.466, 18.303], [-2.373, 0.843, 18.222], [-7.632, 1.102, 16.045], [-3.816, 4.407, 16.045], [-6.678, -3.856, 16.045], [-2.862, -0.551, 16.045], [-8.109, 3.58, 16.043], [-4.293, 6.885, 16.043], [-7.155, -1.377, 16.043], [-3.339, 1.928, 16.043], [-5.724, 2.754, 16.043], [-1.908, 6.059, 16.043], [-4.77, -2.203, 16.043], [-0.954, 1.102, 16.043], [-6.201, 5.233, 16.043], [-2.385, 8.538, 16.043], [-5.247, 0.275, 16.043], [-1.431, 3.58, 16.043], [-6.678, 3.856, 13.827], [-2.862, 7.161, 13.827], [-5.724, -1.102, 13.827], [-1.908, 2.203, 13.827], [-5.247, -3.58, 13.824], [-1.431, -0.275, 13.824], [-6.201, 1.377, 13.824], [-2.385, 4.682, 13.824], [-4.77, 5.508, 13.824], [-8.586, 2.203, 13.824], [-3.816, 0.551, 13.824], [-7.632, -2.754, 13.824], [-3.339, -1.928, 13.824], [-7.155, -5.233, 13.824], [-4.293, 3.03, 13.824], [-8.109, -0.275, 13.824], [-3.816, -3.305, 11.607], [0.0, 0.0, 11.607], [-4.77, 1.652, 11.607], [-0.954, 4.957, 11.607], [-4.293, -0.826, 11.615], [-8.109, -4.131, 11.615], [-5.247, 4.131, 11.615], [-9.063, 0.826, 11.615], [-1.908, -1.652, 11.615], [-5.724, -4.957, 11.615], [-2.862, 3.305, 11.615], [-6.678, 0.0, 11.615], [-2.385, 0.826, 11.615], [-6.201, -2.479, 11.615], [-3.339, 5.784, 11.615], [-7.155, 2.479, 11.615], [-2.862, -0.551, 9.429], [-6.678, -3.856, 9.429], [-3.816, 4.407, 9.429], [-7.632, 1.102, 9.429], [-3.339, 1.928, 9.373], [-7.155, -1.377, 9.373], [-4.293, 6.885, 9.373], [-8.109, 3.58, 9.373], [-0.954, 1.102, 9.373], [-4.77, -2.203, 9.373], [-1.908, 6.059, 9.373], [-5.724, 2.754, 9.373], [-1.431, 3.58, 9.373], [-5.247, 0.275, 9.373], [-2.385, 8.538, 9.373], [-6.201, 5.233, 9.373], [-1.908, 2.203, 7.073], [-5.724, -1.102, 7.073], [-2.862, 7.161, 7.073], [-6.678, 3.856, 7.073], [-2.385, 4.682, 7.198], [-6.201, 1.377, 7.198], [-1.431, -0.275, 7.198], [-5.247, -3.58, 7.198], [-7.632, -2.754, 7.198], [-3.816, 0.551, 7.198], [-8.586, 2.203, 7.198], [-4.77, 5.508, 7.198], [-8.109, -0.275, 7.198], [-4.293, 3.03, 7.198], [-7.155, -5.233, 7.198], [-3.339, -1.928, 7.198]]}}], "notes_on_the_results": {"notes": ["in the slab's own method the sheet's conduction edge lies at −0.20 eV from the Fermi level, so with 0.1 eV of smearing electrons enter that band and hold the Fermi level there; the electron barrier uses HSE06's edge with its spin–orbit shift, which lies at +0.19 eV from that one", "the sheet is chemically bound, by over 1 J/m², so mixed states may lie in its gap, and the barriers only say where the free sheet's edges would lie"]}, "run_times": ["starting structure from the learned potential PET-MAD, 2 runs (101 to 117 atoms): 96 to 103 s each on 16 vCPUs (AMD EPYC).", "r²SCAN+rVV10 relaxation in our DFT code, 2 runs (101 to 117 atoms): 615 to 683 s each on 60 vCPUs (Intel Xeon).", "r²SCAN+rVV10 single point in our DFT code, 2 runs (101 to 117 atoms): 287 to 416 s each on 60 vCPUs (Intel Xeon).", "r²SCAN+rVV10 single points on the whole and its two parts in our DFT code, 2 runs (101 to 117 atoms): 455 to 468 s each on 60 vCPUs (Intel Xeon)."]}